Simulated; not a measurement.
{"formula": "BaHfN2", "space_group": "I-42d", "property": "point defect", "of": {"defect": "Hf vacancy"}, "method": {"name": "r²SCAN supercell at one k-point, searched from several starting structures in PBEsol, corrected for its size, and set against HSE06's band edges", "program": "VASP 6.6.1, with our DFT code for the band edges and the permittivity, and pydefect 0.10.1 for the correction"}, "notes": ["Charges from +2 to −4 were calculated, in a supercell of 48 atoms whose images lie 10.4 Å apart. There, at one mean-value k-point, away from Γ, VASP relaxed 22 defect structures with PBEsol, and then, with r²SCAN, the best at each charge that the defect held. A relaxation stops, often at its first step in the second functional, once it is predicted to gain under 4 meV more in the first or 8 meV in the second, and that gain is counted. One that runs out of steps may have up to 50 meV left. The size correction (after Kumagai and Oba) uses a static permittivity of 15.6 to 15.8 by axis.", "The band edges are HSE06's, by our DFT code, 3.1 eV apart. Aligned by the mean electrostatic potential, HSE06's valence-band top lies 0.43 eV below r²SCAN's, and its conduction-band bottom 0.01 eV above r²SCAN's, whose gap is 2.66 eV with the supercell's settings. These values leave out spin–orbit coupling, which narrows the ground state's gap by 0.07 eV. Unless it is said below, a deep level stays put while those edges move, so its depth changes by that edge's shift.", "Each charge's spin was chosen at a k-point that splits degenerate levels, and in PBEsol unless another came close there, so a higher one may be the true one. Only the nearest neighbours are listed, so longer bonds may be left out.", "The remaining notes are on the crystal's structure and ground state.", "The gap in r²SCAN is typically 20 to 30% too narrow, by our tests."], "caution": "Some of these results are doubtful; see the notes after them.", "values": {"stable_charges": null, "transition_levels": null, "formation_energy_with_fermi_level_at_valence_band_top_eV": null, "formation_energy_with_fermi_level_in_mid_gap_eV": null}, "structure": {"cell": {"a": 5.957, "c": 8.632}, "sites": [["Ba", "4a", 0, 0, 0], ["Hf", "4b", 0, 0, 0.5], ["N", "8d", 0.3466, 0.25, 0.125]], "relaxed_in": "r²SCAN", "starting_structure": "a calculated one from the Alexandria database"}, "ground_state": {"method": "r²SCAN", "program": "our DFT code", "energy_above_hull_meV_per_atom": 68, "magnetic_order": "none"}, "notes_on_the_results": {"notes": ["The defect's levels aren't settled, since at a charge of +2, 0, −2 and −3 the whole cell rearranged. Started from the same rearrangement, the perfect supercell gains nothing that matters in PBEsol, so the rearrangement is the defect's own, and reaches too far for this cell.", "The study goes on without counting those runs of the defect, so none of the numbers below is settled. That leaves no calculated state at a charge of +2, though one there may be stable. It may lie far lower, so any formation energy below may be far too high, and any charge beyond those that were calculated is a guess. As the Fermi level rises through the gap, the defect's charge goes from 0 to −1, then −2, then −3, then −4. (0/−1) lies 0.56 eV above the valence-band top and 2.54 eV below the conduction-band bottom. (−1/−2) lies 0.85 eV above the valence-band top and 2.25 eV below the conduction-band bottom. (−2/−3) lies 1.04 eV above the valence-band top and 2.06 eV below the conduction-band bottom. (−3/−4) lies 1.20 eV above the valence-band top and 1.91 eV below the conduction-band bottom: its hole traps itself on a pair of N that were 3.47 Å apart. That comes from the closed shell's own orbital, counted from the band edge, which avoids the self-interaction that spreads such a carrier. This level moves with that edge, so HSE06's shift is no part of its depth. In our tests a carrier that spreads this far over its neighbours came out 0.2 to 0.3 eV too deep in a cell of the usual size. But one of the defect's orbitals is on the border between those that move with their band edge and those that don't, which leaves its acceptor level (between 0.13 and 0.56 eV above the valence-band top) unsettled.", "At a charge of −4, one Ba atom nearby moves 1.0 Å towards the site, and then has 4 N at 2.54 to 2.98 Å, while 3 other Ba atoms move 0.8 to 0.9 Å towards the site. At a charge of −2, with two unpaired electrons and 61% of the atoms' spin on two N, one Ba atom nearby moves 1.0 Å towards the site, and then has 4 N at 2.59 to 2.95 Å, while 3 other Ba atoms move 0.5 to 0.8 Å towards the site. At a charge of −1, with three unpaired electrons and 74% of the atoms' spin on four N, its 4 nearest N (at first 2.05 Å away) move by 0.1 to 0.4 Å outwards. At a charge of 0, with two unpaired electrons and 75% of the atoms' spin on four N, its 4 nearest N (at first 2.05 Å away) move about 0.2 Å outwards. At a charge of −3 the defect has the trapped hole. It is shared by two N, which close from 3.47 to 3.17 Å and hold 40% and 17% of its orbital.", "Formation energy, not settled: 5.74 eV with the Fermi level in mid-gap (8.29 eV at the valence-band top and −0.47 eV at the conduction-band bottom), under the conditions of growth that favour the defect most, with a chemical potential, counted from the element at 0 K, of −3.41 eV for Hf, in equilibrium with N₂ gas at 1000 K and 1 bar and solid Ba₅Hf₂N₆ (structure by analogy). Under the conditions that favour it least, it costs 1.77 eV more. Where the energy is below zero, the defect would form until it had moved the Fermi level.", "At a charge of −3 the defect can capture an electron from the conduction-band bottom, which frees 1.91 eV. Its luminescence isn't settled, since its levels aren't, so these numbers are only for information. The atoms then move, by 7.0 amu^½ Å in mass-weighted distance, and give 0.56 eV to phonons, so the emission peaks at 1.35 eV. Of that relaxation, 0.22 eV is the correction for the cell's size, mostly for the ions' polarisation beyond it. The motion and its forces are only those within the cell. By the forces that set off that motion, the phonons' mean energy is 45 meV, and so the Huang–Rhys factor is 13. That makes the band 0.37 eV wide at half its height in the cold, and 0.44 eV at 300 K. The two states' parabolas cross 0.81 eV up, which is the classical barrier to capture without light. Any error in HSE06's gap passes into these energies.", "At a charge of +2, 0, −2 and −3 at least one starting structure didn't settle, or rearranged the whole cell, and is left out. At a charge of −2 or above, the vacancy's holes can bond the anions around it in many ways. So further starting structures brought those anions together, or moved one towards the empty site. The most promising new structures, if any, were also relaxed in r²SCAN, and count where it finds them clearly lower. A still lower one isn't ruled out.", "These further numbers aren't settled. States at a charge of +2, 0, −2 and −3 aren't counted, since the whole cell rearranged. If they are counted, then by r²SCAN's own states, at +2, 0, −1, −2, −3 and −4, without the trapped one, (+2/−2) lies 0.66 eV above the valence-band top, (−2/−4) lies 0.38 eV below the conduction-band bottom, the uncounted state at a charge of 0 misses being stable by 0.07 eV and the uncounted state at a charge of −3 misses being stable by 0.87 eV. The formation energy in mid-gap is then 3.40 eV, under the conditions of growth that favour the defect most.", "The remaining notes are on the crystal's structure and ground state.", "The crystal lies 68 meV per atom above another structure of this formula, one from the Materials Project in space group P4/nmm."], "on_the_method": {"known_error": "This sort of defect wasn't checked systematically, but donors' levels deeper than 0.1 eV were 0.4 eV from measured ones on average, and anion vacancies' 0.6 eV; formation energies were 0.5 eV off for Schottky and Frenkel pairs, nearly all in halides, and a like calculation of neutral oxygen vacancies was 0.8 eV off."}}, "run_times": {"this_property": ["Our DFT code, HSE06 single point with band energies (8 atoms, 75 k-points, bands at 1 k-point): 37 s on 16 vCPUs (Intel Xeon).", "Our DFT code, r²SCAN single point with band energies (8 atoms, 5×5×5 k-mesh, bands at 4 k-points): 11 s on 4 vCPUs (Intel Xeon).", "Our DFT code, r²SCAN DFPT Γ-point phonons, permittivity and Born charges with their ground state (8 atoms, 5×5×5 k-mesh, further k-points of its own for the field's response): 18 s on 16 vCPUs (AMD EPYC).", "pydefect, finite-size charge corrections, 32 runs: 1 to 5 s each on 4 vCPUs, summing to 73 s.", "Its runs, timed or not, include those on the perfect crystal, and any on an element, but not those behind its hull of competing phases."]}}